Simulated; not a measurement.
{"formula": "CsIn4I5", "space_group": "C2/m", "property": "relaxed structure and formation energy", "method": {"name": "r²SCAN+rVV10", "program": "our DFT code"}, "notes": ["A learned potential took the relaxation's first steps, and DFT finished it. No distortion of lower symmetry was looked for, except any that an order of spins or orbitals brings, so the crystal may be unstable against one.", "The values with spin–orbit coupling rest on a further run, with no atom moved. All the others leave it out. In our tests on six compounds, our DFT code and VASP differed by 0.01 eV per atom on average in the coupling's effect on the formation energy.", "The hull is built from a list of measured and predicted phases of these elements, in the same method. Most of those were relaxed by a learned potential and then loosely by DFT, which in a few left the potential's cell as it was.", "A label such as In1 counts that element's sites, in the structure's order.", "The formation energy is relative to bcc Cs, fcc In and solid I₂.", "Our list of phases has no other structure of this formula, so none was compared.", "The gap of a halide in r²SCAN+rVV10 is typically 25 to 35% too narrow, by our tests."], "structure": {"cell": {"a": 16.394, "b": 4.977, "c": 12.319, "beta": 119.65}, "sites": [["Cs", "2a", 0, 0, 0], ["In", "4i", 0.2032, 0, 0.7888], ["In", "4i", 0.4054, 0, 0.601], ["I", "2c", 0, 0, 0.5], ["I", "4i", 0.2057, 0, 0.3228], ["I", "4i", 0.3843, 0, 0.1091]], "relaxed_in": "r²SCAN+rVV10", "before_relaxation": {"source": "a calculated one from the Alexandria database", "space_group": "C2/m", "cell": {"a": 16.765, "b": 5.08, "c": 12.503, "beta": 119.42}, "sites": [["Cs", "2a", 0, 0, 0], ["In", "4i", 0.2009, 0, 0.7897], ["In", "4i", 0.403, 0, 0.5986], ["I", "2c", 0, 0, 0.5], ["I", "4i", 0.2056, 0, 0.3199], ["I", "4i", 0.3865, 0, 0.11]]}}, "values": {"formation_energy_eV_per_atom": -0.708, "energy_above_hull_meV_per_atom": 70, "cohesive_energy_eV_per_atom": 2.57, "band_gap_eV": 1.91, "gap_is_direct": false, "least_direct_gap_eV": 1.93, "density_g_per_cm3": 4.66, "volume_Å3_per_atom": 43.68, "magnetic_order": "none", "formation_energy_with_spin_orbit_eV_per_atom": -0.692, "band_gap_with_spin_orbit_eV": 1.85, "least_direct_gap_with_spin_orbit_eV": 1.86, "dimensions_of_bonding": 3, "is_polar": false, "nearest_neighbours_Å": {"In–I": 3.37, "Cs–I": 3.73}, "neighbours": {"Cs": "6 I (2 at 3.73 and 4 at 3.76 Å) [CsI₆ octahedron, angles 83 to 97°]", "In1": "6 I at 3.41 to 3.58 Å [InI₆ octahedron, angles 82 to 99°]", "In2": "6 I at 3.37 to 3.53 Å [InI₆ octahedron, angles 84 to 96°]", "I1": "6 In at 3.47 Å", "I2": "5 In (1 at 3.37, 2 at 3.48 and 2 at 3.51 Å) and 1 Cs at 3.73 Å", "I3": "4 In (2 at 3.41, 1 at 3.53 and 1 at 3.58 Å) and 2 Cs at 3.76 Å"}, "lowest_mixture_of_other_formulas": [{"formula": "InI", "space_group": "Cmcm", "share_of_atoms": 0.8, "formation_energy_eV_per_atom": -0.522, "structure_is_from": "the Materials Project"}, {"formula": "CsI", "space_group": "Pm-3m", "share_of_atoms": 0.2, "formation_energy_eV_per_atom": -1.802, "structure_is_from": "the Materials Project"}], "energy_above_that_mixture_meV_per_atom": 70}, "notes_on_the_results": {"notes": ["Through its 6 I, In1 shares edges with 9 In, and corners with 4 In (In–I–In 168 to 180°). Through its 6 I, In2 shares edges with 10 In, and corners with 5 In (In–I–In 168 to 180°). That count leaves out Cs.", "The relaxed crystal is itself among the listed phases, one from Alexandria.", "No moments survive from a start with parallel spins.", "The band gap is indirect, from the zone-boundary point k = (0.5, 0.5, −0.5) to the zone-boundary point k = (0, 0, 0.5). The least direct gap lies at the zone-boundary point k = (1, 0, −0.5). Here k is in the reciprocal axes of the conventional cell."], "on_the_method": {"known_error": "On compounds with a large volume per atom in our tests, it missed measured formation enthalpies by 0.06 eV per atom and volumes by 1.7% on average. Its competing phases and elements may have used any of our builds. Put on one zero, their energies agreed within 0.13 meV per atom in nine of ten, but about one magnetic run in fifty ended in another state."}}, "run_times": {"relaxation_and_ground_state": ["Our DFT code, r²SCAN+rVV10 single point, 2 runs (10 atoms, 24 k-points): 8 s and 16 s (spin-polarised) on 4 vCPUs (Intel Xeon).", "Our DFT code, r²SCAN+rVV10 relaxation, 2 runs (10 atoms): 16 s (108 k-points, 2 steps) and 20 s (24 k-points, 8 steps) on 16 vCPUs (Intel Xeon).", "Our DFT code, r²SCAN+rVV10 single point with band energies, 2 runs (10 atoms, 24 k-points): 8 s (bands at 55 k-points) and 10 s (bands at 64 k-points) on 16 vCPUs (Intel Xeon).", "Our DFT code, r²SCAN+rVV10+SOC single point with band energies (10 atoms, 24 k-points, bands at 8 k-points): 13 s on 16 vCPUs (Intel Xeon).", "Together these used 19 vCPU-minutes."]}}